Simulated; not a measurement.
{"formula": "C11H17ClO3Pd", "space_group": "P-1", "property": "orbital make-up of the electronic states", "method": {"name": "r²SCAN+rVV10, with Löwdin's projections of the states", "program": "our DFT code", "known_error": "In our tests on 61 crystals, our DFT code and VASP agreed within 0.05 eV on a centre and 1 point on a share nine times in ten, but another choice of orbitals often changes a share by 10 to 60% of itself, and typically moves a centre by 0.1 eV, or by 0.3 for an early metal's d and 0.7 for a metal's p."}, "notes": ["Our DFT code projects the states on free atoms' orbitals, made orthogonal by Löwdin's method, and our own script averages over energy, so counts and shares are approximate.", "A shell's centre is the mean energy of the middle 80% of its filled states, over all its element's atoms, and its marks are the means around their 10% and 90% points. Its count includes its share of the bonds, so a formally empty shell has one too.", "Energies are from the valence-band top, and states are counted down to −12 eV. A shell may have gaps between its marks, so its centre is a mean and needn't be a level. Weight in a distant band can pull a mark far out, and the centre too.", "The shares of the highest filled and the lowest empty state are means over any states that are degenerate with them. Those within 0.3 eV can differ, since a flatter band nearby can outweigh that state.", "The rest of the states lies in shells that aren't named, such as most elements' outer s, or in no orbital, as between the atoms. Most metals' empty p shells aren't projected on, so their neighbours' counts and shares take in part of that weight.", "The remaining notes are on the crystal's structure and ground state.", "In a crystal of molecules, the gap in r²SCAN+rVV10 was typically 35 to 45% narrower than by G₀W₀ in our tests."], "caution": "Some of these results are doubtful; see the notes after them.", "structure": {"cell": {"a": 6.59, "b": 9.54, "c": 10.482, "alpha": 102.56, "beta": 90.27, "gamma": 104.55}, "sites": [["Pd", "2i", 0.1026, 0.0376, 0.358], ["H", "2i", 0.0262, 0.0325, 0.8962], ["H", "2i", 0.0839, 0.4205, 0.7164], ["H", "2i", 0.2138, 0.4976, 0.5126], ["H", "2i", 0.2795, 0.263, 0.2584], ["H", "2i", 0.2618, 0.5263, 0.048], ["H", "2i", 0.2598, 0.5811, 0.8137], ["H", "2i", 0.2808, 0.5466, 0.2188], ["H", "2i", 0.2895, 0.25, 0.9537], ["H", "2i", 0.3018, 0.2323, 0.7132], ["H", "2i", 0.3871, 0.6615, 0.607], ["H", "2i", 0.3807, 0.0879, 0.9418], ["H", "2i", 0.4337, 0.0416, 0.2186], ["H", "2i", 0.375, 0.0648, 0.6964], ["H", "2i", 0.4252, 0.4844, 0.6102], ["H", "2i", 0.4712, 0.7909, 0.3701], ["H", "2i", 0.504, 0.5345, 0.1276], ["H", "2i", 0.4843, 0.7449, 0.95], ["C", "2i", 0.056, 0.7558, 0.7763], ["C", "2i", 0.1165, 0.0361, 0.1599], ["C", "2i", 0.1286, 0.1831, 0.2287], ["C", "2i", 0.1705, 0.5347, 0.7197], ["C", "2i", 0.2429, 0.8073, 0.149], ["C", "2i", 0.2751, 0.9717, 0.1922], ["C", "2i", 0.3071, 0.5459, 0.6054], ["C", "2i", 0.3656, 0.5783, 0.1361], ["C", "2i", 0.4343, 0.7467, 0.1562], ["C", "2i", 0.4297, 0.2086, 0.9548], ["C", "2i", 0.4368, 0.185, 0.7127], ["O", "2i", 0.0083, 0.6124, 0.7155], ["O", "2i", 0.0698, 0.728, 0.1063], ["O", "2i", 0.2274, 0.8268, 0.8278], ["Cl", "2i", 0.0948, 0.8497, 0.478]], "relaxed_in": "r²SCAN+rVV10", "starting_structure": "a measured one from the Crystallography Open Database"}, "values": {"filled_shells": {"Pd 4d": {"electrons_per_atom": 8.8, "centre_eV": -1.57, "lower_mark_eV": -4.3, "upper_mark_eV": -0.4}, "H 1s": {"electrons_per_atom": 0.7, "centre_eV": -5.28, "lower_mark_eV": -11.1, "upper_mark_eV": -2.4}, "C 2p": {"electrons_per_atom": 2.9, "centre_eV": -4.7, "lower_mark_eV": -8.9, "upper_mark_eV": -2.0}, "O 2p": {"electrons_per_atom": 4.5, "centre_eV": -3.7, "lower_mark_eV": -7.6, "upper_mark_eV": -0.7}, "Cl 3p": {"electrons_per_atom": 5.5, "centre_eV": -2.61, "lower_mark_eV": -4.2, "upper_mark_eV": -0.6}}, "shares_within_0.3_eV_of_the_valence_band_top_percent": {"O 2p": 58, "C 2p": 24, "Pd 4d": 8, "H 1s": 4, "Cl 3p": 2, "the rest": 4}, "shares_within_0.3_eV_of_the_conduction_band_bottom_percent": {"C 2p": 39, "Pd 4d": 31, "O 2p": 13, "Cl 3p": 12, "H 1s": 1, "the rest": 5}, "shares_of_the_highest_filled_state_percent": {"O 2p": 60, "C 2p": 27, "Pd 4d": 5, "H 1s": 3, "Cl 3p": 2, "the rest": 4}, "shares_of_the_lowest_empty_state_percent": {"C 2p": 36, "Pd 4d": 32, "O 2p": 14, "Cl 3p": 11, "H 1s": 1, "the rest": 6}}, "ground_state": {"method": "r²SCAN+rVV10", "program": "our DFT code", "energy_above_hull_meV_per_atom": 153, "magnetic_order": "none"}, "notes_on_the_results": {"notes": ["What a shell has below the lowest energy that is counted, as in the 2s bands of N, O and F, is left out, so its count can be short. That limit may run through a band here, so the marks and centres of H 1s may depend on it."]}, "run_times": {"this_property": ["Our DFT code, r²SCAN+rVV10 single point with density of states (66 atoms, 36 k-points, 378-point k-mesh for the density of states): 94 s on 16 vCPUs (AMD EPYC)."]}}